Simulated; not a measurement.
{"formula": "NpPuO5", "space_group": "C2/c", "property": "relaxed structure and formation energy", "method": {"name": "r²SCAN+U (U = 1 eV on Np and 1 eV on Pu)", "program": "dft", "known_error": "On 18 oxides and halides of Np and Pu in our tests, each left out of the fit of its elements' energies, it missed measured formation enthalpies by 0.04 eV per atom on average, but, partly against estimated enthalpies, it put some halides 0.05 to 0.27 too low."}, "notes": ["A learned potential took the relaxation's first steps, and DFT finished it. No distortion of lower symmetry was looked for, except any that an order of spins or orbitals brings, so the crystal may be unstable against one.", "The values with spin–orbit coupling rest on a further run, with no atom moved and the spins started along c. All the others leave it out.", "The hull is built from a list of measured and predicted phases of these elements, in the same method. Most of those were relaxed by a learned potential and then loosely by DFT, which in a few left the potential's cell as it was.", "The energies of the metals with a U, and of O₂, F₂ and Cl₂, each have a shift that is fitted to measured formation enthalpies.", "The density takes Pu's mass number as 244.", "A label such as O1 counts that element's sites, in the structure's order.", "The formation energy is relative to Np's fitted energy, Pu's fitted energy and O₂'s fitted energy.", "Our list of phases has no other structure of this formula, so none was compared.", "The moments on neptunium and plutonium are the spins alone, without the orbital moment, which opposes the spin and is usually as large or larger. The real moments on neptunium and plutonium, and their order, may be quite different, or they may vanish.", "Neptunium and plutonium have no stable isotopes, so this crystal is radioactive.", "The formation energy isn't corrected for spin–orbit coupling.", "In our tests on NpO₂ and PuO₂, the gap in r²SCAN+U was 0.9 to 1.4 eV too narrow (against the measured gaps in McCleskey et al., J. Appl. Phys. 113, 013515, 2013).", "r²SCAN+U can choose the wrong magnetic order, or give one to a crystal that really has none."], "caution": "Some of these results are doubtful; see the notes after them.", "values": {"formation_energy_eV_per_atom": -3.108, "energy_above_hull_meV_per_atom": 66, "band_gap_eV": 1.13, "gap_is_direct": false, "least_direct_gap_eV": 1.16, "density_g_per_cm3": 8.27, "volume_Å3_per_atom": 16.1, "magnetic_order": "ferromagnetic", "kind_of_order_is_decided_in_this_method": false, "net_moment_μB_per_formula_unit": 5.0, "band_gap_with_spin_orbit_eV": 1.18, "dimensions_of_bonding": 3, "is_polar": false, "nearest_neighbours_Å": {"Np–O": 1.86, "Pu–O": 1.96}, "neighbours": {"Np": "7 O (2 at 1.86 and 5 at 2.37 to 2.58 Å, the nearest two 178° apart) [distorted NpO₇ pentagonal bipyramid]", "Pu": "6 O (2 at 1.96, 2 at 2.14 and 2 at 2.34 Å) [PuO₆ octahedron, uneven bonds, angles 81 to 99°]", "O1": "2 Pu at 2.14 Å (145° apart) and 1 Np at 2.37 Å", "O2": "1 Pu at 1.96 Å and 2 Np at 2.39 and 2.58 Å", "O3": "1 Np at 1.86 Å and 1 Pu at 2.34 Å"}, "shortest_distances_of_other_pairs_Å": {"Np–Pu": 3.64}, "lowest_mixture_of_other_formulas": [{"formula": "NpO3", "space_group": "I4/mcm", "share_of_atoms": 0.571, "formation_energy_eV_per_atom": -2.846, "structure_is_by_analogy": true}, {"formula": "PuO2", "space_group": "Fm-3m", "share_of_atoms": 0.429, "formation_energy_eV_per_atom": -3.613, "structure_is_from": "the Materials Project"}], "energy_above_that_mixture_meV_per_atom": 66}, "structure": {"cell": {"a": 9.275, "b": 6.588, "c": 8.176, "beta": 115.54}, "sites": [["Np", "4e", 0, 0.458, 0.25], ["Pu", "4a", 0, 0, 0], ["O", "4e", 0, 0.0983, 0.25], ["O", "8f", 0.0128, 0.2941, 0.9698], ["O", "8f", 0.2225, 0.4634, 0.3526]], "relaxed_in": "r²SCAN+U (U = 1 eV on Np and 1 eV on Pu)", "before_relaxation": {"source": "a calculated one from the Alexandria database", "space_group": "C2/c", "cell": {"a": 9.267, "b": 6.702, "c": 7.933, "beta": 115.05}, "sites": [["Np", "4e", 0, 0.4651, 0.25], ["Pu", "4a", 0, 0, 0], ["O", "4e", 0, 0.1097, 0.25], ["O", "8f", 0.0076, 0.3032, 0.9597], ["O", "8f", 0.2249, 0.4683, 0.3586]]}}, "notes_on_the_results": {"notes": ["Through its 7 O, Np shares edges with 2 Np and 2 Pu, and corners with 4 Pu. Through its 6 O, Pu shares edges with 2 Np, and corners with 4 Np and 2 Pu (Pu–O–Pu 145°).", "The magnetic order is undecided, since the lowest states are too close to rank with confidence.", "The gap depends on the order: in r²SCAN+U and on the same k-points, another state, with opposed spins and no net moment, has a gap that is 0.11 eV wider.", "Occupations of the f shells' natural orbitals, out of 1 for each spin, with U = 1 eV on Np and 1 eV on Pu: Np, majority 0.98 × 2, 0.49, 0.22 × 2, 0.05, 0.03 and minority 0.40, 0.16 × 2, 0.06, 0.03, 0.01 × 2; Pu, majority 0.99 × 2, 0.98, 0.53, 0.31, 0.22, 0.11 and minority 0.28, 0.17, 0.14, 0.08, 0.06, 0.03, 0.00. These 5f orbitals are found without spin–orbit coupling, which would mix them, so the real states are combinations of them.", "The electrons with a U may settle in several states, and this is the lowest that a search found in this cell.", "The band gap is indirect, from Γ to the zone-boundary point k = (1, 0, 0). Both edges of the gap belong to the majority spin. The least direct gap within one spin lies at Γ. Here k is in the reciprocal axes of the conventional cell."]}, "run_times": {"relaxation_and_ground_state": ["The learned potential PET-OMat, first guess at the structure, which DFT may not use (14 atoms): 6 s on 4 vCPUs (AMD EPYC).", "r²SCAN+U single point, 9 runs (14 atoms): from 48 s (30 k-points, spin-polarised, light settings) to 2.5 min (48 k-points, spin-polarised, light settings) on 4 vCPUs, summing to 12 min.", "r²SCAN+U single point, 13 runs (spin-polarised): from 27 s (14 atoms, 48 k-points, light settings) to 2.8 min (56 atoms, 12 k-points, light settings) on 16 vCPUs, summing to 18 min.", "r²SCAN+U search for the lowest filling of the orbitals, 2 runs (14 atoms, 15 k-points, spin-polarised, light settings): 47 to 52 s each on 4 vCPUs.", "r²SCAN+U relaxation (14 atoms, 98 k-points, spin-polarised, 9 steps): 4.5 min on 16 vCPUs (Intel Xeon).", "r²SCAN+U single point with band energies, 2 runs (14 atoms, 192 k-points, spin-polarised): 61 s (bands at 10 k-points) and 1.9 min (bands at 107 k-points) on 16 vCPUs (Intel Xeon).", "r²SCAN+U single point with band energies (14 atoms, 36 k-points, bands at 15 k-points, spin-polarised): 95 s on 4 vCPUs (Intel Xeon).", "r²SCAN+U+SOC single point with band energies (14 atoms, 36 k-points, bands at 15 k-points): 5.0 min on 16 vCPUs (Intel Xeon).", "Together these used 9.1 vCPU-hours."]}}